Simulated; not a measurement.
{"formula": "Cs2HgCl", "space_group": "Cmcm", "property": "optical response and colour of a metal", "method": {"name": "r²SCAN+rVV10", "program": "dft", "known_error": "In our tests on 21 metals, its reflectance near 633 nm missed the measured one by 4 percentage points in the median, but by 19 to 28 in copper, TiN and AuAl₂, and in an earlier test by 38 in VN."}, "notes": ["The spectrum is that of independent particles, without local fields or spin–orbit coupling. The free electrons' damping isn't calculated, but taken as 0.1 eV. The transitions between bands are smeared by 0.1 eV, and their lifetimes, which would smooth peaks and dips, are left out.", "A reflectance is a flat surface's at normal incidence, and the colour is that of its mirror reflection in daylight. They and ε are means over polarisations. The film is free-standing and has that mean ε, and the sunlight is AM1.5G. The sphere is far smaller than the wavelength, and a value for a range is a mean over photon energy. The dip is the lowest clear local minimum from 390 to 750 nm, and its place is only rough.", "The lowest plasmon is taken as the first energy at which ε₁ rises through zero with an ε₂ under 2, or under 5 if that zero is sharp. The strongest peak of energy loss can lie far higher."], "structure": {"cell": {"a": 5.014, "b": 28.802, "c": 4.981}, "sites": [["Cs", "4c", 0, 0.0744, 0.25], ["Cs", "4c", 0, 0.3122, 0.25], ["Hg", "4c", 0, 0.4717, 0.25], ["Cl", "4c", 0, 0.1941, 0.25]], "relaxed_in": "r²SCAN+rVV10", "starting_structure": "a calculated one from the Alexandria database"}, "values": {"unscreened_plasma_energy_of_free_electrons_eV": 2.22, "least_unscreened_plasma_energy_over_polarisations_eV": 0.48, "polarisation_of_plasmon_and_onset": "along c", "lowest_plasmon_eV": 2.04, "interband_onset_eV": null, "width_of_clear_window_above_plasmon_eV": 0.0, "reflectance_percent": {"450 nm": 6, "550 nm": 11, "633 nm": 18, "650 nm": 18}, "permittivity_at_633_nm": {"ε1": 1.1, "ε2": 2.6}, "dip_in_reflectance": {"wavelength_nm": 500, "reflectance_percent": 4}, "interband_ε2": {"0.5 eV": 2.5, "0.75 eV": 2.6, "1 eV": 3.9, "1.25 eV": 3.0, "1.5 eV": 3.6, "2 eV": 2.5, "3 eV": 0.9, "5 eV": 1.2}, "colour_CIELAB": {"L*": 40, "a*": 15, "b*": 16, "C*": 22}, "sunlight_absorbed_by_an_opaque_piece_percent": 72, "daylight_through_a_10_nm_film_percent": 83, "width_of_hyperbolic_range_eV": 1.02, "absorption_of_a_small_sphere_in_water_um2_per_um3": {"400 to 700 nm": 12, "700 to 1350 nm": 24}, "mean_interband_ε2_from_800_to_2500_nm": 3.2}, "ground_state": {"method": "r²SCAN+rVV10", "program": "dft", "energy_above_hull_meV_per_atom": 56, "magnetic_order": "none"}, "notes_on_the_results": {"notes": ["The free electrons' plasma energy is 2.22 eV (2.1 along a, 0.5 along b and 3.2 along c). The plasmon is given for light polarised along c, where the crystal conducts best. With the transitions between bands, the lowest plasmon lies at 2.04 eV, where that polarisation's ε₁ rises through zero and ε₂, with the free electrons' part, is 1.3. By axis, the lowest plasmons are: 1.81 eV (a zero at 0.71 eV is too damped) along a, 4.59 eV (a zero at 0.12 eV is too damped) along b and 2.04 eV along c.", "Up to 8 eV, the mean ε₂ of the transitions between bands has local peaks of 4.2 at 1.0 eV, 3.9 at 3.4 eV and 1.5 at 5.3 eV. For light polarised along c, the ε₂ of the transitions between bands is already over 1 at 0.3 eV, the lowest energy that is looked at, so no onset is given. But it falls under 1 higher up. Counting only energies below 5 eV, it stays there longest from 2.09 eV, and that stretch ends at 3.06 eV. It is over 1 at the plasmon, so no clear window, in which it would stay under 1, opens there.", "At 633 nm, by axis, ε is 0.76 + 1.5i along a, 2.6 + 5.0i along b and −0.09 + 1.4i along c. Depending on the polarisation, it reflects 9% along a, 24% along b and 19% along c, a contrast of 15 points.", "Between 0.5 and 5 eV, a small sphere of it in water absorbs with its most prominent peak at 1.59 eV, where its cross-section for each volume is 31 μm² per μm³ and ε is −2.1 + 2.0i for the polarisation that absorbs most. The sphere's plasmon needs ε₁ near −3.5 and a small ε₂.", "From 0.3 eV, the lowest energy that is looked at, to 1.32 eV the crystal is hyperbolic: ε₁ is negative for one polarisation and positive for another, and in both larger in size than ε₂. The loss matters least at 1.00 eV, where ε is −2.9 + 8.7i along a, 6.7 + 2.3i along b and −7.7 + 2.2i along c. Its upper end is set by the negative ε₁, and just beyond it ε is −2.9 + 2.9i along c."]}, "run_times": {"this_property": ["r²SCAN+rVV10 single point with independent-particle optics (8 atoms, 243 k-points, 139 bands, k·p interpolation between the k-points): 45 s on 16 vCPUs (Intel Xeon)."]}}